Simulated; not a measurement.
{"formula": "CdS", "space_group": "Fm-3m", "property": "point defect", "of": {"defect": "Y on Cd's site"}, "method": {"name": "HSE06 supercell at one k-point, with the atoms held where r²SCAN left them after a search in PBEsol, and corrected for its size", "program": "VASP 6.6.1, with our DFT code for the band gap and the permittivities, and pydefect 0.10.1 for the correction"}, "notes": ["Charges from +1 to −1 were calculated, in a supercell of 54 atoms whose images lie 11.6 Å apart. There, at one mean-value k-point, away from Γ, VASP relaxed nine defect structures with PBEsol, and then, with r²SCAN, the best at each charge that the defect held. A relaxation stops, often at its first step in the second functional, once it is predicted to gain under 4 meV more in the first or 8 meV in the second, and that gain is counted. One that runs out of steps may have up to 50 meV left. The size correction (after Kumagai and Oba) uses a static permittivity of 29.", "Only the nearest neighbours are listed, so longer bonds may be left out.", "A shallow level's depth isn't the hybrid's own, since the model takes its mass and permittivity from the study in r²SCAN.", "The remaining notes are on the crystal's structure and ground state.", "A real form can lie above another if it is made at high pressure or temperature. DFT can also misrank two forms, as r²SCAN puts rutile above anatase, and hcp Co above bcc."], "caution": "Some of these results are doubtful; see the notes after them.", "structure": {"cell": {"a": 5.453}, "sites": [["Cd", "4a", 0, 0, 0], ["S", "4b", 0.5, 0.5, 0.5]], "relaxed_in": "r²SCAN", "starting_structure": "a calculated one from the Materials Project"}, "values": {"host_band_gap_eV": 1.24, "stable_charges": [1, 0], "transition_levels": [{"charges": "+1/0", "above_valence_band_eV": 1.24, "below_conduction_band_eV": 0.0, "kind": "shallow donor"}]}, "ground_state": {"method": "r²SCAN", "program": "our DFT code", "energy_above_hull_meV_per_atom": 80, "magnetic_order": "none"}, "notes_on_the_results": {"notes": ["VASP then ran HSE06 on two of the defect's structures and on the perfect cell, with the atoms held. Those are the states that were stable in r²SCAN or might become so, and the hybrid hasn't tested any other charge. The valence-band top is the perfect cell's highest level, moved by r²SCAN's step from its k-point to the true top, and the gap of 1.2 eV is HSE06's by our DFT code.", "As the Fermi level rises through the gap, the defect's charge goes from +1 to 0. (+1/0) is shallow: no deeper state of its electron was found, and a hydrogen-like model with a calculated band mass of 0.23 free-electron masses binds it by under 0.01 eV. No negative state was found to be stable in the gap.", "Counting from the valence-band top, the study from r²SCAN's energies, in the same gap, has (+1/0) shallow, under 0.01 eV from the conduction-band bottom by a hydrogen-like model.", "At a charge of +1, it has 6 S at 2.74 Å, where Cd had 6 S at 2.73 Å.", "In HSE06 some of the charge is in a band at a charge of 0, so that state is left out.", "At a charge of −1 the extra electrons spread widely from each of the search's usual starting structures that settled in PBEsol, whose conduction band lies too low. So three distorted starting structures were relaxed again at a k-point where that band lies 0.35 eV higher. None gave a settled structure with those electrons localised in the gap. A DX centre isn't ruled out.", "These further numbers aren't settled. A state at a charge of 0 isn't counted, since some of the charge is in a band. If it is counted, then by HSE06's own states, at +1 and 0, (+1/0) lies 0.82 eV inside the conduction band. The energy of so spread an electron depends on the cell. At its one k-point, the perfect crystal's lowest empty level lies 0.96 eV above the conduction-band bottom, and the electron gains up to 0.12 eV by exchange with itself.", "The remaining notes are on the crystal's structure and ground state.", "The crystal lies 80 meV per atom above another structure of this formula, a measured one (COD 1011054) in space group P6_3mc.", "At its size, the gap in r²SCAN is typically 20 to 40% too narrow, by our tests, and can be under half the real one."], "on_the_method": {"known_error": "Twenty donors' levels were 0.13 eV from measured ones on average, but the eight deeper than 0.1 eV were 0.3 off and the worst 1.2."}}, "run_times": {"this_property": ["Our DFT code, r²SCAN single point (2 atoms, 6×6×6 k-mesh): 4 s on 4 vCPUs (Intel Xeon Platinum 8259CL).", "Our DFT code, HSE06 single point with band energies (2 atoms, 7×7×7 k-mesh, bands at 3 k-points): 32 s on 16 vCPUs (AMD EPYC).", "Our DFT code, r²SCAN single point with band energies (2 atoms, 432 k-points, bands at 4 k-points): 4 s on 4 vCPUs (AMD EPYC).", "Our DFT code, r²SCAN DFPT Γ-point phonons, permittivity and Born charges with their ground state (2 atoms, 7×7×7 k-mesh, further k-points of its own for the field's response): 11 s on 4 vCPUs (AMD EPYC).", "pydefect, finite-size charge corrections, 9 runs: 2 to 3 s each on 4 vCPUs (AMD EPYC), summing to 21 s.", "Its runs, timed or not, include those on the perfect crystal, and the semilocal search for the defect's structures."]}}